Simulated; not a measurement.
{"material": "amorphous Sb₅S₇₃Te₂₂", "family": "infrared chalcogenide glasses", "design": {"base": "S", "second": "Sb", "second_percent": 5, "third": "Te", "third_percent": 22, "fourth": null, "fourth_percent": 0}, "nominal_atomic_percent": {"S": 73.0, "Sb": 5.0, "Te": 22.0}, "method": "One cell of this glass, which learned potentials quenched from the melt and DFT then relaxed. One cell's values scatter about the glass's. The melts were cooled under a load, which was chosen to bring six trial glasses near their measured densities. So fast a quench leaves more disorder than a real glass has, and the composition may really crystallise or unmix. VASP then calculated the cells in r²SCAN+rVV10 at one k-point, without spin. A cell counts as relaxed if no force is over 0.15 eV/Å. A learned potential proposes how the ions follow a strain or a field, and directions in which it slides are pinned. That can leave one cell's modulus a fifth too high. The moduli are Voigt's averages, an upper bound. Neighbours are counted within 0.4 Å of the sum of their covalent radii but not across four-membered rings, and their means are over the atoms. The mean bond length averages each kind of bond's median. The formation energy is from the elements' crystals and molecules, whose runs had their own cutoff and k-meshes, with no correction. The electrons' responses are plain r²SCAN's. The spectrum is of independent electrons on a finer mesh, with the empty bands raised by HSE06's shift. Tauc's line is fitted where α is 100,000 to 400,000 per cm. The index is at 1550 nm, from that spectrum alone. The index leaves out the defects' absorption, below the Tauc gap or under 0.25 eV in r²SCAN. A nearly gapless cell's index can be a fifth from the others'.", "check_against_measurements": {"summary": "Against measurements on chalcogenide films and glasses, this method's mean error, and its root-mean-square error in a change, were: density 3% low and 4% (32 cases, and 1 with no value); Young's modulus 14% low and 20% (32 cases); index 7% high and 11% (18 cases); dielectric constant κ 4% high and 24% (8 cases, and 2 with no value); Tauc gap 22% low and 29% (27 cases). Over amorphous materials of all sorts, they were 1% high and 2% for 50 bond lengths, and 1% high and 13% for 53 coordination numbers. Between like materials the Tauc gap did no better than predicting no change. There were too few cases to judge dielectric constant κ. No formation energy or thermal conductivity was compared.", "properties": {"density": {"bar": "met", "least_change_taken_as_resolved": "10%"}, "Young's modulus": {"bar": "missed, with an error in a change of 20%, against a bar of 13% and 44% for predicting no change", "least_change_taken_as_resolved": "22%"}, "refractive index": {"bar": "missed, with an error in a change of 11%, against a bar of 3.5% and 22% for predicting no change", "least_change_taken_as_resolved": "13%"}, "mean bond length": {"bar": "missed, with an error in a change of 2.7% among films, against a bar of 2% and 22% for predicting no change", "least_change_taken_as_resolved": "4%"}, "mean coordination number": {"bar": "missed, with an error in a change of 13% (15% among films), against a bar of 10% and 69% for predicting no change", "least_change_taken_as_resolved": "17%"}}, "failed": {"Tauc gap, between like materials": "an error in a change of 29%, against a bar of 9% and 24% for predicting no change"}}, "atoms_in_the_cell": {"S": 72, "Sb": 4, "Te": 22}, "density_g_per_cm3": 3.332, "youngs_modulus_gpa": 13.279, "mean_coordination": 2.102, "mean_bond_length_angstrom": 2.306, "formation_energy_ev_per_atom": 0.098, "bulk_modulus_gpa": 11.795, "shear_modulus_gpa": 5.059, "failures": [], "structure_from_the_learned_potential": {"cubic_cell_side_angstrom": 13.924, "positions_angstrom": {"S": [[8.177, 4.992, 6.373], [10.466, 0.645, 2.063], [5.691, 13.128, 1.515], [9.843, 8.19, 13.743], [6.794, 6.769, 3.788], [4.831, 13.03, 11.741], [9.175, 11.028, 8.477], [7.295, 3.216, 6.573], [13.22, 2.814, 9.296], [4.794, 11.256, 5.902], [3.776, 1.914, 13.404], [12.743, 11.79, 8.461], [13.655, 5.965, 4.575], [5.363, 5.214, 13.03], [9.832, 3.362, 0.48], [8.503, 12.101, 5.512], [4.906, 3.161, 10.108], [2.657, 1.816, 2.586], [10.935, 9.069, 10.715], [0.636, 9.416, 10.688], [10.309, 9.862, 7.215], [2.349, 11.657, 8.969], [3.715, 7.116, 2.864], [13.378, 10.915, 0.241], [9.141, 12.507, 13.883], [1.036, 3.018, 10.372], [10.095, 4.788, 5.496], [6.593, 8.719, 8.976], [2.34, 7.064, 12.993], [9.379, 4.217, 12.606], [13.147, 8.923, 0.488], [6.981, 0.313, 8.768], [13.379, 0.213, 6.323], [0.503, 4.47, 3.434], [8.687, 13.733, 1.563], [2.947, 1.245, 4.482], [5.643, 6.872, 2.115], [2.369, 13.263, 7.748], [4.718, 8.943, 9.531], [1.79, 1.191, 10.759], [1.322, 11.329, 13.224], [6.488, 2.525, 1.576], [8.213, 0.055, 4.831], [9.466, 8.019, 7.017], [13.564, 13.868, 2.994], [11.359, 10.878, 11.523], [13.561, 3.431, 0.61], [13.822, 8.369, 2.333], [2.135, 2.655, 5.816], [1.523, 6.064, 0.63], [13.709, 9.383, 5.714], [10.562, 1.836, 5.79], [8.855, 6.59, 10.009], [11.2, 0.326, 6.847], [4.614, 9.074, 11.695], [3.45, 5.634, 4.204], [9.77, 8.104, 1.878], [13.488, 1.255, 4.667], [6.475, 2.805, 4.631], [10.508, 6.29, 2.422], [1.678, 13.114, 0.158], [8.944, 10.873, 3.91], [10.29, 6.705, 8.364], [12.787, 3.549, 2.51], [7.035, 6.617, 9.182], [9.507, 13.83, 12.36], [13.438, 6.357, 10.318], [11.145, 3.661, 6.795], [0.889, 11.106, 5.677], [13.604, 5.339, 13.83], [11.624, 5.827, 11.097], [7.09, 10.375, 3.109]], "Sb": [[12.808, 8.509, 9.146], [5.933, 0.763, 13.476], [4.338, 3.525, 1.232], [10.729, 12.59, 9.794]], "Te": [[11.536, 12.627, 3.13], [12.125, 9.228, 3.908], [8.744, 1.863, 9.574], [3.78, 0.871, 9.216], [11.513, 3.252, 11.05], [6.111, 9.101, 4.898], [0.285, 11.774, 10.4], [3.793, 3.103, 7.54], [5.763, 0.559, 5.005], [7.774, 7.0, 13.134], [2.265, 11.95, 2.488], [0.114, 5.389, 6.946], [4.401, 6.296, 6.365], [7.06, 3.406, 11.349], [4.483, 11.1, 1.164], [3.493, 5.343, 11.583], [11.94, 0.271, 12.233], [6.629, 12.379, 10.307], [6.763, 9.566, 12.534], [3.012, 10.142, 4.782], [8.611, 4.675, 2.088], [2.057, 7.216, 7.608]]}}, "structure_relaxed_by_dft": {"cubic_cell_side_angstrom": 14.081, "positions_angstrom": {"S": [[8.34, 5.011, 6.421], [10.524, 0.798, 1.845], [5.788, 13.116, 1.656], [10.002, 8.44, 13.984], [6.89, 6.762, 3.897], [4.918, 13.072, 11.929], [9.335, 11.158, 8.438], [7.305, 3.313, 6.686], [13.362, 2.952, 9.499], [4.883, 11.433, 6.072], [3.805, 1.782, 13.649], [12.907, 11.774, 8.578], [13.638, 6.072, 4.595], [5.416, 5.076, 13.284], [9.799, 3.592, 0.17], [8.752, 12.286, 5.437], [5.016, 3.293, 10.336], [2.68, 1.871, 2.764], [10.972, 9.212, 10.787], [0.546, 9.424, 10.855], [10.472, 10.016, 7.175], [2.362, 11.783, 9.217], [3.803, 7.071, 2.91], [13.59, 10.949, 0.123], [9.333, 12.65, 13.855], [0.973, 3.069, 10.718], [10.237, 4.681, 5.586], [6.691, 8.939, 8.991], [2.432, 7.068, 13.23], [9.261, 4.693, 12.631], [13.327, 8.991, 0.489], [6.967, 0.47, 8.947], [13.597, 0.17, 6.298], [0.416, 4.542, 3.553], [8.826, 13.874, 1.379], [3.049, 1.251, 4.628], [5.737, 6.789, 2.206], [2.412, 13.387, 8.02], [4.854, 9.177, 9.777], [1.728, 1.237, 10.978], [1.453, 11.319, 13.408], [6.527, 2.419, 1.624], [8.429, 0.036, 4.644], [9.682, 8.122, 6.986], [13.707, 14.056, 2.948], [11.432, 11.004, 11.598], [13.707, 3.531, 0.63], [13.979, 8.468, 2.365], [2.103, 2.533, 6.005], [1.497, 6.118, 0.664], [13.974, 9.777, 5.729], [10.636, 1.733, 6.071], [8.86, 6.689, 9.921], [11.472, 0.258, 7.009], [4.855, 8.819, 11.812], [3.443, 5.539, 4.191], [9.9, 8.146, 1.944], [13.597, 1.234, 4.642], [6.493, 2.863, 4.775], [10.654, 6.303, 2.365], [1.812, 13.093, 0.245], [9.069, 10.948, 3.905], [10.429, 6.847, 8.387], [12.916, 3.622, 2.518], [7.121, 6.857, 8.968], [9.68, 14.004, 12.354], [13.492, 6.399, 10.399], [11.274, 3.64, 6.955], [1.167, 11.361, 5.702], [13.736, 5.419, 13.965], [11.686, 5.822, 11.126], [7.243, 10.323, 3.231]], "Sb": [[12.869, 8.609, 9.253], [5.978, 0.67, 13.736], [4.386, 3.436, 1.292], [10.863, 12.703, 9.811]], "Te": [[11.65, 12.905, 2.839], [12.424, 9.643, 3.88], [8.679, 2.061, 9.777], [3.749, 0.943, 9.429], [11.594, 3.265, 11.125], [6.31, 8.941, 4.977], [0.212, 11.778, 10.57], [3.731, 3.144, 7.662], [6.001, 0.54, 4.961], [7.854, 7.701, 13.183], [2.208, 12.188, 2.539], [14.01, 5.558, 6.966], [4.271, 6.182, 6.399], [6.975, 3.325, 11.768], [4.558, 11.12, 1.577], [3.506, 5.262, 11.865], [12.113, 0.249, 12.197], [6.727, 12.616, 10.407], [6.558, 10.19, 12.873], [3.287, 10.213, 4.94], [8.842, 4.644, 2.103], [1.969, 7.34, 7.462]]}}, "run_times": ["melt and quench on a learned NEP in LAMMPS, and an anneal on PET-MAD-S 1.6, 6 runs (98 to 102 atoms): 759 to 841 s each on 4 vCPUs (Intel Xeon).", "r²SCAN+rVV10 relaxation in VASP, 6 runs (98 to 102 atoms): 706 to 2,026 s each on 16 vCPUs (AMD EPYC, Intel Xeon).", "r²SCAN response to a field in VASP, 2 runs (98 atoms): 1,301 to 3,165 s each on 16 vCPUs (AMD EPYC, Intel Xeon).", "r²SCAN+rVV10 force constants in VASP, with no result: 358 s on 16 vCPUs (Intel Xeon).", "r²SCAN+rVV10 elastic constants in VASP, 6 runs (98 to 102 atoms): 1,187 to 3,129 s each on 16 vCPUs (AMD EPYC, Intel Xeon).", "HSE06 levels in VASP, 4 runs (98 to 102 atoms): 152 to 204 s each on 16 vCPUs (AMD EPYC, Intel Xeon).", "r²SCAN optical spectrum in VASP, 4 runs (98 to 102 atoms): 485 to 990 s each on 16 vCPUs (AMD EPYC, Intel Xeon).", "r²SCAN response to a field in VASP, with no result, 2 runs: 80 to 83 s each on 16 vCPUs (Intel Xeon).", "r²SCAN+rVV10 force constants in VASP (98 atoms): 704 s on 16 vCPUs (AMD EPYC)."]}